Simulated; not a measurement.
{"formula": "YAlS3", "space_group": "R-3", "property": "relaxed structure and formation energy", "method": {"name": "r²SCAN", "program": "dft", "known_error": "On compounds other than oxides and halides in our tests, it missed measured formation enthalpies by 0.06 eV per atom and volumes by 1.6% on average. Its competing phases and elements may have used any of our builds. Put on one zero, their energies agreed within 0.13 meV per atom in nine of ten, but about one magnetic run in fifty ended in another state."}, "notes": ["A learned potential took the relaxation's first steps, and DFT finished it. No distortion of lower symmetry was looked for, except any that an order of spins or orbitals brings, so the crystal may be unstable against one.", "The hull is built from a list of measured and predicted phases of these elements, in the same method. Most of those were relaxed by a learned potential and then loosely by DFT, which in a few left the potential's cell as it was.", "In our tests the cohesive energies of 22 transition metals missed by 0.4 eV per atom on average, and a compound carries its elements' errors in proportion.", "The formation energy is relative to hcp Y (ferromagnetic in r²SCAN, unlike the real metal; the moments lower that metal by about 40 meV per Y atom), fcc Al and orthorhombic S₈.", "The gap in r²SCAN is typically 20 to 30% too narrow, by our tests."], "values": {"formation_energy_eV_per_atom": -1.731, "energy_above_hull_meV_per_atom": 108, "cohesive_energy_eV_per_atom": 5.05, "band_gap_eV": 2.43, "gap_is_direct": false, "least_direct_gap_eV": 2.61, "density_g_per_cm3": 3.33, "volume_Å3_per_atom": 21.12, "magnetic_order": "none", "dimensions_of_bonding": 3, "is_polar": false, "nearest_neighbours_Å": {"Al–S": 2.42, "Y–S": 2.68}, "neighbours": {"Y": "6 S (3 at 2.68 and 3 at 2.78 Å) [YS₆ octahedron, angles 76 to 101°]", "Al": "6 S (3 at 2.42 and 3 at 2.47 Å) [AlS₆ octahedron, angles 81 to 98°]", "S": "2 Al at 2.42 and 2.47 Å and 2 Y at 2.68 and 2.78 Å"}, "shortest_distances_of_other_pairs_Å": {"Y–Al": 3.46, "Al–Al": 3.73, "Y–Y": 3.8}, "lowest_mixture_of_other_formulas": [{"formula": "Y3Al5S12", "space_group": "Ia-3d", "share_of_atoms": 0.667, "formation_energy_eV_per_atom": -1.693, "structure_is_from": "Alexandria"}, {"formula": "Y3AlS6", "space_group": "Cmc2_1", "share_of_atoms": 0.333, "formation_energy_eV_per_atom": -2.131, "structure_is_by_analogy": true}], "energy_above_that_mixture_meV_per_atom": 108}, "structure": {"cell": {"a": 6.448, "c": 17.597}, "sites": [["Y", "6c", 0, 0, 0.1453], ["Al", "6c", 0, 0, 0.3419], ["S", "18f", 0.0137, 0.3778, 0.9236]], "relaxed_in": "r²SCAN", "before_relaxation": {"source": "a calculated one from the Alexandria database", "space_group": "R-3", "cell": {"a": 6.481, "c": 17.629}, "sites": [["Y", "6c", 0, 0, 0.1449], ["Al", "6c", 0, 0, 0.3417], ["S", "18f", 0.0141, 0.3785, 0.9234]]}}, "notes_on_the_results": {"notes": ["Through its 6 S, Y shares a face with 1 Al, edges with 3 Y, and corners with 9 Al. Through its 6 S, Al shares a face with 1 Y, edges with 3 Al, and corners with 9 Y.", "Another structure of this formula, one from Alexandria in space group Ama2, lies 70 meV per atom below the crystal. That structure has a formation energy of −1.801 eV per atom and 26.5 Å³ per atom, and is listed with 10 atoms in its primitive cell. On its own mesh of k-points, that structure's gap is 2.9 eV in r²SCAN.", "No moments survive from a start with parallel spins.", "The band gap is indirect, from Γ to a point near k = (0.69, −0.32, 0.17). The least direct gap lies at a point near k = (0.32, 0.29, 0.49). Here k is in the reciprocal axes of the conventional cell."]}, "run_times": {"relaxation_and_ground_state": ["The learned potential PET-MAD, first guess at the structure, which DFT may not use (10 atoms): 14 s on 4 vCPUs (AMD EPYC).", "r²SCAN single point, 2 runs (10 atoms): 6 s (50 k-points, spin-polarised) and 8 s (6×6×6 k-mesh) on 4 vCPUs (Intel Xeon).", "r²SCAN relaxation (10 atoms, 50 k-points, 5 steps): 8 s on 4 vCPUs (Intel Xeon).", "r²SCAN single point with band energies, 3 runs (10 atoms, 50 k-points): from 10 s (bands at 69 k-points) to 11 s (bands at 45 k-points) on 4 vCPUs (Intel Xeon), summing to 31 s.", "Together these used 4.5 vCPU-minutes."]}}